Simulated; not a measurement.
{"series": "dissociative adsorption, as the face changes (reaction: SnH₄(g) → SnH₃* + H*; crystal: Si; cover of the other sites: none)", "what_changes": "the face", "about": "These values are gathered from the members' own records, and the series may have further members that aren't given here. A pair of members is compared in the methods that have both. The methods disagree on it if two put it in opposite orders, each by more than any stated margin, and it's otherwise too close to tell if one is within that margin. Signs are counted likewise. A percentage is null where the mean size is within the margin. Agreement between methods doesn't show that they're right.", "quantities": [{"quantity": "the barrier from the lowest earlier minimum on the surface to the saddle, in eV", "methods_and_checks": ["Plane-wave PAW DFT on slabs in the DFT code, with no zero-point terms. A learned potential proposed the structures, r²SCAN+rVV10 converged them, and any other method is a single point on those. This sort of step missed our check against measurements. Against 3 measured activation energies of hydrides' and HCl's sticking on Si(001) and Ge(001), with zero-point terms added and the lowest of our mechanisms for each, r²SCAN+rVV10 was off by 0.33 eV on average (98% of their mean size), and too low in each. On the same structures the error was 0.26 eV (77%) in HSE06-D3(BJ), 0.21 eV (62%) in rev-vdW-DF2, 0.19 eV (57%) in RPBE. An apparent activation energy of sticking is only a rough measure of the saddle's energy from the gas. RPBE has no dispersion term, so can put a state that dispersion binds, as it does a large adsorbed molecule, far too high. The methods' agreement is therefore also counted without it."], "members": [{"member": "(001)-2×1 with rebonded SB steps, at two neighbouring rebonded atoms at a step's foot (bare Si and bare Si)", "note": "A path with no barrier was found."}, {"member": "(001)-2×1, at the two atoms of one dimer (bare Si and bare Si)", "note": "Its own record lists a doubt.", "r²SCAN+rVV10": 0.05, "HSE06-D3(BJ)": 0.1, "rev-vdW-DF2": 0.1, "RPBE": 0.03}, {"member": "(111)-2×2 with adatoms, at an adatom and the nearest rest atom (bare Si and bare Si)", "note": "Its own record lists a doubt. Its reaction energy is for the product in which SnH₃ goes to the Si rest atom and H to the Si adatom, and its other values are for a path on which SnH₃ goes to the Si adatom and H to the Si rest atom.", "r²SCAN+rVV10": 0.11, "HSE06-D3(BJ)": 0.1, "rev-vdW-DF2": 0.13, "RPBE": 0.08}], "agreement": {"margin": 0.03, "all methods but RPBE": {"on_each_member's_sign": {"agree": 2, "disagree": 0}, "on_each_pair's_order": {"agree": 0, "disagree": 0, "too_close_to_tell": 1}}, "all methods": {"on_each_member's_sign": {"agree": 1, "disagree": 0, "too_close_to_tell": 1}, "on_each_pair's_order": {"agree": 0, "disagree": 0, "too_close_to_tell": 1}}, "HSE06-D3(BJ) against r²SCAN+rVV10": {"on_each_member's_sign": {"agree": 2, "disagree": 0}, "on_each_pair's_order": {"agree": 0, "disagree": 0, "too_close_to_tell": 1}, "mean_difference": 0.02, "mean_absolute_difference_as_percent_of_the_mean_size": 37.5, "mean_absolute_difference_in_changes_between_members_as_percent_of_their_mean_size": 100.0}, "rev-vdW-DF2 against r²SCAN+rVV10": {"on_each_member's_sign": {"agree": 2, "disagree": 0}, "on_each_pair's_order": {"agree": 0, "disagree": 0, "too_close_to_tell": 1}, "mean_difference": 0.035, "mean_absolute_difference_as_percent_of_the_mean_size": 43.8, "mean_absolute_difference_in_changes_between_members_as_percent_of_their_mean_size": 50.0}, "RPBE against r²SCAN+rVV10": {"on_each_member's_sign": {"agree": 1, "disagree": 0, "too_close_to_tell": 1}, "on_each_pair's_order": {"agree": 1, "disagree": 0}, "mean_difference": -0.025, "mean_absolute_difference_as_percent_of_the_mean_size": 31.2, "mean_absolute_difference_in_changes_between_members_as_percent_of_their_mean_size": 16.7}}}, {"quantity": "the largest rise on the whole way from the reactants to the products, any desorption included, in eV", "methods_and_checks": ["Plane-wave PAW DFT on slabs in the DFT code, with no zero-point terms. A learned potential proposed the structures, r²SCAN+rVV10 converged them, and any other method is a single point on those. This sort of step missed our check against measurements. Against 3 measured activation energies of hydrides' and HCl's sticking on Si(001) and Ge(001), with zero-point terms added and the lowest of our mechanisms for each, r²SCAN+rVV10 was off by 0.33 eV on average (98% of their mean size), and too low in each. On the same structures the error was 0.26 eV (77%) in HSE06-D3(BJ), 0.21 eV (62%) in rev-vdW-DF2, 0.19 eV (57%) in RPBE. An apparent activation energy of sticking is only a rough measure of the saddle's energy from the gas. RPBE has no dispersion term, so can put a state that dispersion binds, as it does a large adsorbed molecule, far too high. The methods' agreement is therefore also counted without it."], "members": [{"member": "(001)-2×1 with rebonded SB steps, at two neighbouring rebonded atoms at a step's foot (bare Si and bare Si)", "note": "No saddle was found. Its own record lists a doubt.", "r²SCAN+rVV10": 0.0}, {"member": "(001)-2×1, at the two atoms of one dimer (bare Si and bare Si)", "note": "Its own record lists a doubt.", "r²SCAN+rVV10": 0.05, "HSE06-D3(BJ)": 0.1, "rev-vdW-DF2": 0.1, "RPBE": 0.03}, {"member": "(111)-2×2 with adatoms, at an adatom and the nearest rest atom (bare Si and bare Si)", "note": "Its own record lists a doubt. Its reaction energy is for the product in which SnH₃ goes to the Si rest atom and H to the Si adatom, and its other values are for a path on which SnH₃ goes to the Si adatom and H to the Si rest atom.", "r²SCAN+rVV10": 0.11, "HSE06-D3(BJ)": 0.1, "rev-vdW-DF2": 0.13, "RPBE": 0.18}], "agreement": {"margin": 0.03, "all methods but RPBE": {"on_each_member's_sign": {"agree": 2, "disagree": 0}, "on_each_pair's_order": {"agree": 0, "disagree": 0, "too_close_to_tell": 1}}, "all methods": {"on_each_member's_sign": {"agree": 1, "disagree": 0, "too_close_to_tell": 1}, "on_each_pair's_order": {"agree": 0, "disagree": 0, "too_close_to_tell": 1}}, "HSE06-D3(BJ) against r²SCAN+rVV10": {"on_each_member's_sign": {"agree": 2, "disagree": 0}, "on_each_pair's_order": {"agree": 0, "disagree": 0, "too_close_to_tell": 1}, "mean_difference": 0.02, "mean_absolute_difference_as_percent_of_the_mean_size": 37.5, "mean_absolute_difference_in_changes_between_members_as_percent_of_their_mean_size": 100.0}, "rev-vdW-DF2 against r²SCAN+rVV10": {"on_each_member's_sign": {"agree": 2, "disagree": 0}, "on_each_pair's_order": {"agree": 0, "disagree": 0, "too_close_to_tell": 1}, "mean_difference": 0.035, "mean_absolute_difference_as_percent_of_the_mean_size": 43.8, "mean_absolute_difference_in_changes_between_members_as_percent_of_their_mean_size": 50.0}, "RPBE against r²SCAN+rVV10": {"on_each_member's_sign": {"agree": 1, "disagree": 0, "too_close_to_tell": 1}, "on_each_pair's_order": {"agree": 1, "disagree": 0}, "mean_difference": 0.025, "mean_absolute_difference_as_percent_of_the_mean_size": 56.2, "mean_absolute_difference_in_changes_between_members_as_percent_of_their_mean_size": 150.0}}}, {"quantity": "the saddle's energy from the gas, in eV", "methods_and_checks": ["Plane-wave PAW DFT on slabs in the DFT code, with no zero-point terms. A learned potential proposed the structures, r²SCAN+rVV10 converged them, and any other method is a single point on those. This sort of step missed our check against measurements. Against 3 measured activation energies of hydrides' and HCl's sticking on Si(001) and Ge(001), with zero-point terms added and the lowest of our mechanisms for each, r²SCAN+rVV10 was off by 0.33 eV on average (98% of their mean size), and too low in each. On the same structures the error was 0.26 eV (77%) in HSE06-D3(BJ), 0.21 eV (62%) in rev-vdW-DF2, 0.19 eV (57%) in RPBE. An apparent activation energy of sticking is only a rough measure of the saddle's energy from the gas. RPBE has no dispersion term, so can put a state that dispersion binds, as it does a large adsorbed molecule, far too high. The methods' agreement is therefore also counted without it."], "members": [{"member": "(001)-2×1 with rebonded SB steps, at two neighbouring rebonded atoms at a step's foot (bare Si and bare Si)", "note": "A path with no barrier was found."}, {"member": "(001)-2×1, at the two atoms of one dimer (bare Si and bare Si)", "note": "Its own record lists a doubt.", "r²SCAN+rVV10": -0.69, "HSE06-D3(BJ)": -0.79, "rev-vdW-DF2": -0.57, "RPBE": -0.18}, {"member": "(111)-2×2 with adatoms, at an adatom and the nearest rest atom (bare Si and bare Si)", "note": "Its own record lists a doubt. Its reaction energy is for the product in which SnH₃ goes to the Si rest atom and H to the Si adatom, and its other values are for a path on which SnH₃ goes to the Si adatom and H to the Si rest atom.", "r²SCAN+rVV10": -0.17, "HSE06-D3(BJ)": -0.33, "rev-vdW-DF2": -0.15, "RPBE": 0.18}], "agreement": {"margin": 0.03, "all methods but RPBE": {"on_each_member's_sign": {"agree": 2, "disagree": 0}, "on_each_pair's_order": {"agree": 1, "disagree": 0}}, "all methods": {"on_each_member's_sign": {"agree": 1, "disagree": 1}, "on_each_pair's_order": {"agree": 1, "disagree": 0}}, "HSE06-D3(BJ) against r²SCAN+rVV10": {"on_each_member's_sign": {"agree": 2, "disagree": 0}, "on_each_pair's_order": {"agree": 1, "disagree": 0}, "mean_difference": -0.13, "mean_absolute_difference_as_percent_of_the_mean_size": 30.2, "mean_absolute_difference_in_changes_between_members_as_percent_of_their_mean_size": 11.5}, "rev-vdW-DF2 against r²SCAN+rVV10": {"on_each_member's_sign": {"agree": 2, "disagree": 0}, "on_each_pair's_order": {"agree": 1, "disagree": 0}, "mean_difference": 0.07, "mean_absolute_difference_as_percent_of_the_mean_size": 16.3, "mean_absolute_difference_in_changes_between_members_as_percent_of_their_mean_size": 19.2}, "RPBE against r²SCAN+rVV10": {"on_each_member's_sign": {"agree": 1, "disagree": 1}, "on_each_pair's_order": {"agree": 1, "disagree": 0}, "mean_difference": 0.43, "mean_absolute_difference_as_percent_of_the_mean_size": 100.0, "mean_absolute_difference_in_changes_between_members_as_percent_of_their_mean_size": 30.8}}}, {"quantity": "the reaction energy, in eV", "methods_and_checks": ["Plane-wave PAW DFT on slabs in the DFT code, with no zero-point terms. A learned potential proposed the structures, r²SCAN+rVV10 converged them, and any other method is a single point on those. This sort of step missed our check against measurements. Against 3 measured activation energies of hydrides' and HCl's sticking on Si(001) and Ge(001), with zero-point terms added and the lowest of our mechanisms for each, r²SCAN+rVV10 was off by 0.33 eV on average (98% of their mean size), and too low in each. On the same structures the error was 0.26 eV (77%) in HSE06-D3(BJ), 0.21 eV (62%) in rev-vdW-DF2, 0.19 eV (57%) in RPBE. An apparent activation energy of sticking is only a rough measure of the saddle's energy from the gas. RPBE has no dispersion term, so can put a state that dispersion binds, as it does a large adsorbed molecule, far too high. The methods' agreement is therefore also counted without it."], "members": [{"member": "(001)-2×1 with rebonded SB steps, at two neighbouring rebonded atoms at a step's foot (bare Si and bare Si)", "note": "Its own record lists a doubt.", "r²SCAN+rVV10": -2.75, "HSE06-D3(BJ)": -2.83, "rev-vdW-DF2": -2.44, "RPBE": -2.06}, {"member": "(001)-2×1, at the two atoms of one dimer (bare Si and bare Si)", "note": "Its own record lists a doubt.", "r²SCAN+rVV10": -2.6, "HSE06-D3(BJ)": -2.69, "rev-vdW-DF2": -2.36, "RPBE": -1.92}, {"member": "(111)-2×2 with adatoms, at an adatom and the nearest rest atom (bare Si and bare Si)", "note": "Its own record lists a doubt. Its reaction energy is for the product in which SnH₃ goes to the Si rest atom and H to the Si adatom, and its other values are for a path on which SnH₃ goes to the Si adatom and H to the Si rest atom.", "r²SCAN+rVV10": -2.26, "HSE06-D3(BJ)": -2.5, "rev-vdW-DF2": -2.03, "RPBE": -1.62}], "agreement": {"margin": 0.03, "all methods but RPBE": {"on_each_member's_sign": {"agree": 3, "disagree": 0}, "on_each_pair's_order": {"agree": 3, "disagree": 0}}, "all methods": {"on_each_member's_sign": {"agree": 3, "disagree": 0}, "on_each_pair's_order": {"agree": 3, "disagree": 0}}, "HSE06-D3(BJ) against r²SCAN+rVV10": {"on_each_member's_sign": {"agree": 3, "disagree": 0}, "on_each_pair's_order": {"agree": 3, "disagree": 0}, "mean_difference": -0.137, "mean_absolute_difference_as_percent_of_the_mean_size": 5.4, "mean_absolute_difference_in_changes_between_members_as_percent_of_their_mean_size": 32.7}, "rev-vdW-DF2 against r²SCAN+rVV10": {"on_each_member's_sign": {"agree": 3, "disagree": 0}, "on_each_pair's_order": {"agree": 3, "disagree": 0}, "mean_difference": 0.26, "mean_absolute_difference_as_percent_of_the_mean_size": 10.2, "mean_absolute_difference_in_changes_between_members_as_percent_of_their_mean_size": 16.3}, "RPBE against r²SCAN+rVV10": {"on_each_member's_sign": {"agree": 3, "disagree": 0}, "on_each_pair's_order": {"agree": 3, "disagree": 0}, "mean_difference": 0.67, "mean_absolute_difference_as_percent_of_the_mean_size": 26.4, "mean_absolute_difference_in_changes_between_members_as_percent_of_their_mean_size": 10.2}}}, {"quantity": "the adsorption energy, in eV", "methods_and_checks": ["Plane-wave PAW DFT on slabs in the DFT code, with no zero-point terms. A learned potential proposed the structures, r²SCAN+rVV10 converged them, and any other method is a single point on those. This sort of step missed our check against measurements. Against 3 measured activation energies of hydrides' and HCl's sticking on Si(001) and Ge(001), with zero-point terms added and the lowest of our mechanisms for each, r²SCAN+rVV10 was off by 0.33 eV on average (98% of their mean size), and too low in each. On the same structures the error was 0.26 eV (77%) in HSE06-D3(BJ), 0.21 eV (62%) in rev-vdW-DF2, 0.19 eV (57%) in RPBE. An apparent activation energy of sticking is only a rough measure of the saddle's energy from the gas. RPBE has no dispersion term, so can put a state that dispersion binds, as it does a large adsorbed molecule, far too high. The methods' agreement is therefore also counted without it."], "members": [{"member": "(001)-2×1, at the two atoms of one dimer (bare Si and bare Si)", "note": "Its own record lists a doubt.", "r²SCAN+rVV10": -0.74, "HSE06-D3(BJ)": -0.89, "rev-vdW-DF2": -0.67, "RPBE": -0.08}, {"member": "(111)-2×2 with adatoms, at an adatom and the nearest rest atom (bare Si and bare Si)", "note": "Its own record lists a doubt. Its reaction energy is for the product in which SnH₃ goes to the Si rest atom and H to the Si adatom, and its other values are for a path on which SnH₃ goes to the Si adatom and H to the Si rest atom.", "r²SCAN+rVV10": -0.28, "HSE06-D3(BJ)": -0.43, "rev-vdW-DF2": -0.29, "RPBE": 0.1}], "agreement": {"margin": 0.03, "all methods but RPBE": {"on_each_member's_sign": {"agree": 2, "disagree": 0}, "on_each_pair's_order": {"agree": 1, "disagree": 0}}, "all methods": {"on_each_member's_sign": {"agree": 1, "disagree": 1}, "on_each_pair's_order": {"agree": 1, "disagree": 0}}, "HSE06-D3(BJ) against r²SCAN+rVV10": {"on_each_member's_sign": {"agree": 2, "disagree": 0}, "on_each_pair's_order": {"agree": 1, "disagree": 0}, "mean_difference": -0.15, "mean_absolute_difference_as_percent_of_the_mean_size": 29.4, "mean_absolute_difference_in_changes_between_members_as_percent_of_their_mean_size": 0.0}, "rev-vdW-DF2 against r²SCAN+rVV10": {"on_each_member's_sign": {"agree": 2, "disagree": 0}, "on_each_pair's_order": {"agree": 1, "disagree": 0}, "mean_difference": 0.03, "mean_absolute_difference_as_percent_of_the_mean_size": 7.8, "mean_absolute_difference_in_changes_between_members_as_percent_of_their_mean_size": 17.4}, "RPBE against r²SCAN+rVV10": {"on_each_member's_sign": {"agree": 1, "disagree": 1}, "on_each_pair's_order": {"agree": 1, "disagree": 0}, "mean_difference": 0.52, "mean_absolute_difference_as_percent_of_the_mean_size": 102.0, "mean_absolute_difference_in_changes_between_members_as_percent_of_their_mean_size": 60.9}}}]}